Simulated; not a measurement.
{"formula": "Y6Si2AsS3", "space_group": "C2/m", "property": "plasma frequency and Fermi velocity", "method": {"name": "r²SCAN", "program": "The DFT code and BoltzTraP2 26.3.1", "known_error": "In our tests on 28 metals, its plasma frequencies missed the measured ones by 13% in the median and were mostly too high, most of all in the magnets Fe and FeSn, at 1.7 and 2.6 times the measured."}, "notes": ["BoltzTraP2 interpolated the bands from 1574 irreducible k-points. The sums over the Fermi surface are at 300 K, without spin–orbit coupling. The plasma frequency is Drude's, unscreened. All electrons are taken to have one mean free path λ, which isn't calculated. Correlations that make electrons heavier are left out."], "structure": {"cell": {"a": 17.61, "b": 4.037, "c": 8.076, "beta": 103.03}, "sites": [["Y", "4i", 0.167, 0, 0.0885], ["Y", "4i", 0.1678, 0, 0.5814], ["Y", "4i", 0.497, 0, 0.7491], ["Si", "4i", 0.3335, 0, 0.6669], ["As", "2a", 0, 0, 0], ["S", "2c", 0, 0, 0.5], ["S", "4i", 0.3349, 0, 0.1656]], "relaxed_in": "r²SCAN", "starting_structure": "a calculated one from the Alexandria database"}, "values": {"plasma_frequency_eV": 3.27, "rms_fermi_velocity_1e5_m_per_s": 7.29, "resistivity_times_mean_free_path_1e-16_ohm_m2": 33.9, "lowest_plasma_frequency_eV": 3.1, "highest_plasma_frequency_eV": 3.4, "resistivity_times_mean_free_path_along_best_axis_1e-16_ohm_m2": 30.5, "resistivity_times_mean_free_path_along_worst_axis_1e-16_ohm_m2": 39.3}, "ground_state": {"method": "r²SCAN", "program": "dft", "energy_above_hull_meV_per_atom": 24, "magnetic_order": "none"}, "notes_on_the_results": {"notes": ["The plasma frequency is 3.40 eV along b, 3.31 at 23° from the normal to the ab plane and 3.10 along [10−1], with a root mean square of 3.27. On their own k-mesh, these sums have 0.18 states per eV and atom at the Fermi level.", "The resistivity times λ is 30.5 × 10⁻¹⁶ Ω m² along b, 32.9 at 18° from the normal to the ab plane and 39.3 at 18° from a, with a harmonic mean of 33.9."]}, "run_times": {"this_property": ["r²SCAN single point with band energies, 7 runs (12 atoms, 160 k-points): from 11 s (bands at 82 k-points) to 44 s (bands at 1,574 k-points) on 16 vCPUs (AMD EPYC), summing to 2.5 min.", "BoltzTraP2, band interpolation and Boltzmann transport, 4 runs (12 atoms, 4 bands): from 3 s (82 irreducible k-points) to 11 s (1,574 irreducible k-points) on 4 vCPUs, summing to 23 s.", "Together these used 42 vCPU-minutes."]}}